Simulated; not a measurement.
{"formula": "SiC", "space_group": "F-43m", "property": "a dopant's or impurity's charge states, levels and formation energy", "of": {"defect": "Al on Si's site"}, "series": ["Guests on Si's site in SiC (F-43m)", "Al on Si's site in different crystals"], "results": {"r²SCAN": {"method": {"name": "r²SCAN supercell at one k-point, searched from several starting structures in PBEsol, corrected for its size, and set against HSE06's band edges, with the energies of the states that are stable or nearly so from a larger supercell of 144 atoms", "program": "VASP 6.6.1 for the supercells and the alignment of the band edges, and our DFT code for the host's permittivities, gap in HSE06 and competing phases, with our own scripts for the search, the relaxations and the size correction", "known_error": "As it's run here, 23 levels of single acceptors were 0.20 eV from measured ones on average, or 48% of their mean depth, and mostly too deep. It gave no value for 1 more, which may be the harder ones. The tests of the method as it's run here weren't blind: the calculation, and our rules for which values count, were refined after results on those cases had been seen, though nothing was fitted to them. With earlier builds and no larger supercell, a blind test missed our pass mark on 15 acceptors, whose depths were 0.20 eV from measured ones on average (75% of the mean depth), and mostly too large. Formation energies were checked only for 8 interstitial 3d metals in Si, and were 0.43 eV (16%) from measured ones on average, and mostly too low.", "formation_energies": "They are VASP's, all raised by 0.01 eV, which is our DFT code's difference from it on single points at a charge of −1, each with its own elements. That is because VASP's PAW files here are lighter."}, "values": {"host_band_gap_in_HSE06_eV": 2.23, "stable_charges": [0, -1], "transition_levels": [{"charges": "0/-1", "rests_on": "a hydrogen-like model with r²SCAN's band mass", "above_valence_band_eV": 0.18, "below_conduction_band_eV": 2.05, "kind": "shallow acceptor"}], "formation_energy_with_fermi_level_at_valence_band_top_eV": {"0": 2.06, "-1": 2.24}, "formation_energy_with_fermi_level_in_mid_gap_eV": 1.13, "growth_for_these_energies": {"favours_the_defect": "most", "chemical_potentials_from_elements_at_0_K_eV": {"Al": -0.38, "Si": -0.59}, "in_equilibrium_with": ["elemental C", "solid Al₄C₃ from the Materials Project"]}}, "bader_charges": {"method": "Bader's partition of r²SCAN's density in our DFT code, on VASP's structures and spins, in units of e. They are usually much smaller than formal charges.", "by_the_cell's_charge": {"−1": {"guest": 2.4, "atom_that_it_replaces": 2.89, "nearest_neighbours": [{"element": "C", "count": 4, "mean_charge": -2.94, "in_the_perfect_crystal": -2.89}]}}}, "second_code": {"method": "Our DFT code repeated the stable states in r²SCAN as single points on VASP's structures and spins, with its own PAW files and its own energies of the elements. It then searched each for a lower electronic state, with the spin free and the atoms held. The structures, the band edges, any change in a larger supercell and any hydrogen-like estimate are taken from the first calculation, so those aren't checked.", "formation_energy_from_the_elements_in_mid_gap": {"VASP_eV": 1.32, "dft_eV": 1.34, "difference_as_percent": 0.9}, "search_by_charge": {"−1": "It found no state more than 0.05 eV lower."}}}, "HSE06": {"method": {"name": "HSE06 supercell at one k-point, with the atoms relaxed from where r²SCAN left them after a search in PBEsol, and corrected for its size, with r²SCAN's changes of energy in a larger supercell of 144 atoms", "program": "Our DFT code, after the semilocal runs in VASP 6.6.1, with our own scripts for the search, the relaxations and the size correction", "known_error": "As it's run here, 22 levels of single acceptors were 0.12 eV from measured ones on average, or 29% of their mean depth. It gave no value for 2 more, which may be the harder ones. The tests of the method as it's run here weren't blind: the calculation, and our rules for which values count, were refined after results on those cases had been seen, though nothing was fitted to them."}, "values": {"host_band_gap_eV": 2.23, "stable_charges": [0, -1], "transition_levels": [{"charges": "0/-1", "rests_on": "a hydrogen-like model with r²SCAN's band mass", "above_valence_band_eV": 0.18, "below_conduction_band_eV": 2.05, "kind": "shallow acceptor"}]}}, "DD-RSH-CAM": {"method": {"name": "DD-RSH-CAM supercell at one k-point, with the atoms relaxed from where r²SCAN left them after a search in PBEsol, and corrected for its size, with r²SCAN's changes of energy in a larger supercell of 144 atoms", "program": "Our DFT code, after the semilocal runs in VASP 6.6.1, with our own scripts for the search, the relaxations and the size correction", "known_error": "As it's run here, 20 levels of single acceptors were 0.53 eV from measured ones on average, or 122% of their mean depth, and mostly too deep. We count that as a miss. It gave no value for 4 more, which may be the harder ones. The tests of the method as it's run here weren't blind: the calculation, and our rules for which values count, were refined after results on those cases had been seen, though nothing was fitted to them."}, "values": {"host_band_gap_eV": 2.44, "stable_charges": [0, -1], "transition_levels": [{"charges": "0/-1", "rests_on": "a hydrogen-like model with r²SCAN's band mass", "above_valence_band_eV": 0.18, "below_conduction_band_eV": 2.26, "kind": "shallow acceptor"}]}}}, "agreement": "The functionals r²SCAN, HSE06 and DD-RSH-CAM agree that this defect can turn negative (an acceptor level), and that it is stable at a charge of 0 and −1. A level counts here however deep it is, and needn't dope the crystal. The one level that can be compared is (0/−1): r²SCAN, HSE06 and DD-RSH-CAM make it shallow by the same hydrogen-like model, and differ by 1% of the gap. These results aren't independent: the hybrids start from r²SCAN's structures and spins, or from each other's, and try no other charge, and r²SCAN takes HSE06's band edges.", "formation_energy_from_the_elements_in_mid_gap": {"about": "The guest comes from its element at 0 K, and any atom that it replaces returns to its own, so no compound limits their chemical potentials. The Fermi level is in the middle of HSE06's gap, and each method has its own lowest charge there. The elements have r²SCAN's structures and magnetic orders in each method, but for weak moments and moves worth under 0.05 eV, and any change that r²SCAN found in a larger supercell is added in each. Unless it's noted otherwise, the r²SCAN and rev-vdW-DF2 values are VASP's, shifted by our DFT code's difference from it on single points in r²SCAN. The HSE06 value comes from the same code and supercells as its levels, with no dispersion forces. The rev-vdW-DF2 value comes from single points in VASP on r²SCAN's structures and spins, at each charge within 0.5 eV of the lowest in r²SCAN. HSE06's and rev-vdW-DF2's formation energies haven't been checked against measurements.", "r²SCAN": {"program": "VASP, shifted towards our DFT code", "charge": -1, "energy_eV": 1.34}, "HSE06": {"program": "our DFT code", "charge": -1, "energy_eV": 1.35, "by_charge_with_fermi_level_at_valence_band_top_eV": {"−1": 2.46}}, "rev-vdW-DF2": {"program": "VASP, shifted towards our DFT code", "charge": -1, "energy_eV": 1.33}, "agreement": {"on_the_sign": "they agree", "spread_eV": 0.02, "spread_as_percent_of_the_mean_size": 1}}, "explaining_quantities": {"about": "These are for the first supercell, and the charges that came out stable, except those whose energy is only an estimate. Each functional relaxes from the last one's structure, and stops once it's predicted to gain under 8 meV more (16 in r²SCAN, after its first step), so distances may be a few hundredths of an Å off its own minimum, or still the last one's. One k-point can split bonds that should be equal, by as much as 6% for a soft centre in a narrow gap, and so a splitting of that size doesn't show a real distortion. A guest's move off its site may be false too. Orbitals are Kohn–Sham ones at the supercell's one k-point, which misses the band edges, and count from that functional's own valence-band top with no correction for the cell's charge, so they aren't transition levels. The nearest atoms needn't all be bonded.", "host_band_edges_on_r²SCAN's_structure_with_the_mean_potentials_aligned": {"r²SCAN": {"valence_band_top_eV": 0.0, "conduction_band_bottom_eV": 1.72}, "HSE06": {"valence_band_top_eV": -0.49, "conduction_band_bottom_eV": 1.74}}, "host_static_permittivity_in_r²SCAN_principal_values": [9.9, 9.9, 9.9], "r²SCAN": {"moments_and_shares": "within VASP's atomic spheres", "nearest_atoms_of_the_replaced_atom_Å": {"C": [1.89, 1.89, 1.89, 1.89]}, "by_charge": {"-1": {"no_atom_moved_in_this_functional": true, "nearest_atoms_Å": {"C": [1.98, 1.98, 1.98, 1.98]}, "guest_off_its_site_Å": 0.0, "largest_move_of_a_host_atom_Å": 0.09, "the_cell's_moment_μB": 0, "highest_filled_orbital": {"eV": 0.04, "percent_on_the_guest": 1}, "lowest_empty_orbital": {"eV": 2.51, "percent_on_the_guest": 1}}}}, "HSE06": {"moments_and_shares": "Hirshfeld's and Voronoi's, in our DFT code", "nearest_atoms_of_the_replaced_atom_Å": {"C": [1.89, 1.89, 1.89, 1.89]}, "by_charge": {"-1": {"no_atom_moved_in_this_functional": true, "nearest_atoms_Å": {"C": [1.98, 1.98, 1.98, 1.98]}, "guest_off_its_site_Å": 0.0, "largest_move_of_a_host_atom_Å": 0.09, "the_cell's_moment_μB": 0, "highest_filled_orbital": {"eV": 0.02, "percent_on_the_guest": 2}, "lowest_empty_orbital": {"eV": 3.04, "percent_on_the_guest": 1}}}}, "DD-RSH-CAM": {"moments_and_shares": "Hirshfeld's and Voronoi's, in our DFT code", "nearest_atoms_of_the_replaced_atom_Å": {"C": [1.89, 1.89, 1.89, 1.89]}, "by_charge": {"-1": {"no_atom_moved_in_this_functional": true, "nearest_atoms_Å": {"C": [1.98, 1.98, 1.98, 1.98]}, "guest_off_its_site_Å": 0.0, "largest_move_of_a_host_atom_Å": 0.09, "the_cell's_moment_μB": 0, "highest_filled_orbital": {"eV": 0.02, "percent_on_the_guest": 2}, "lowest_empty_orbital": {"eV": 3.27, "percent_on_the_guest": 1}}}}}, "structure": {"host": {"relaxed_in": "r²SCAN", "relaxed_by": "our DFT code", "cell": {"a": 4.357}, "sites": [["Si", "4a", 0, 0, 0], ["C", "4c", 0.25, 0.25, 0.25]], "starting_structure": "a measured one from the Crystallography Open Database"}, "defect_in_r²SCAN": {"supercell_vectors_Å": [[0.0, -4.357, 8.713], [8.713, 0.0, 4.357], [-4.357, 8.713, 0.0]], "the_16_nearest_atoms_from_the_guest_by_charge_Å": {"-1": [["C", 1.14, 1.14, 1.14], ["C", -1.14, -1.14, 1.14], ["C", 1.14, -1.14, -1.14], ["C", -1.14, 1.14, -1.14], ["Si", -2.18, -0.01, 2.18], ["Si", 0.01, -2.18, -2.18], ["Si", -2.18, -2.18, 0.02], ["Si", 2.18, -0.02, -2.18], ["Si", 0.02, 2.18, 2.18], ["Si", -2.18, 2.18, -0.01], ["Si", 2.18, 2.18, 0.01], ["Si", -2.18, 0.02, -2.18], ["Si", 2.18, -2.18, -0.01], ["Si", 2.18, 0.02, 2.18], ["Si", -0.01, -2.18, 2.18], ["Si", -0.01, 2.18, -2.18]]}}}, "notes": {"on all the methods": ["Charges from +1 to −1 were calculated, in a supercell of 72 atoms whose images lie 9.7 Å apart. There, at one mean-value k-point, away from Γ, VASP relaxed twelve defect structures with PBEsol, and then, with r²SCAN, the best at each charge that the defect held. A relaxation stops, often at its first step in the second functional, once it is predicted to gain under 4 meV more in the first or 8 meV in the second (16 after its first step), and that gain is counted. One that runs out of steps may have up to 50 meV left. The size correction (after Kumagai and Oba) uses a static permittivity of 9.9. Of the structures in PBEsol, 4 began from random distortions, at a charge of −1. Where PBEsol left other forms near the best there, the lowest few were relaxed in r²SCAN too. That stage found no clearly lower state that is counted.", "At a charge of −1, it has 4 C at 1.98 Å, where Si had 4 C at 1.89 Å.", "Only the nearest neighbours are listed, so longer bonds may be left out.", "Every value leaves out spin–orbit coupling, which in r²SCAN hardly changes the host's gap.", "The host was relaxed with its symmetry kept. On a coarser k-mesh that both codes took, VASP's gap with the supercell's PAW files differs from our DFT code's in HSE06 by +0.004 eV (+0.2%), and in DD-RSH-CAM by +0.025 eV (+1.0%).", "DD-RSH-CAM's share of exact exchange comes from the electronic permittivity in r²SCAN, and wasn't made self-consistent. Fitted to the screening in the random-phase approximation on r²SCAN's bands, its inverse range is 1.45 Å⁻¹.", "The search can still miss a lower structure. In 91 settled defects of a random sample, twelve further random starting structures at each charge that they held lowered the least energy at some Fermi level by over 0.1 eV in 11, in r²SCAN's first supercell. The median of those falls was 0.4 eV (17% of the gap), and the largest 1.9 eV. Counting unstable charges too, 27 of 424 states fell by over 0.1 eV. This record's values include no such further random structures.", "To scale any error here, 0.1 eV is 4.5% of this crystal's gap in HSE06. The tests and other runs of ours that the methods' notes cite mostly used earlier builds of the programs."], "on r²SCAN": ["Aligned by the mean electrostatic potential, HSE06's valence-band top lies 0.49 eV below r²SCAN's, and its conduction-band bottom 0.01 eV above r²SCAN's, whose gap is 1.72 eV with the supercell's settings. Unless it is said below, a deep level stays put while those edges move, so its depth changes by that edge's shift.", "With r²SCAN, VASP also relaxed the states that are stable or nearly so in a larger supercell, of 144 atoms whose images lie 12.7 Å apart, and corrected them likewise. That changed their energies by −0.02 eV at −1. The results include those changes, while the structures are the first cell's. Any other charge takes the change of the nearest one that was repeated. Counting from the valence-band top, the first cell alone gave (0/−1) shallow, about 0.18 eV from the valence-band top by a hydrogen-like model.", "The level (0/−1) is shallow: no deeper state of its hole was found by a search that began in PBEsol, and a hydrogen-like model with a calculated band mass of 1.3 free-electron masses binds it by roughly 0.18 eV.", "The chemical potentials rest on energies at 0 K in r²SCAN, by our DFT code, of the elements, the host and any competing phases, each relaxed within its symmetry and searched for lower magnetic states in small cells. Those phases were picked from lists of known and predicted crystals by earlier calculations and learned potentials' estimates, so one may have been missed. Unmeasured cells that seem to be only the host with a little of the guest weren't counted."], "on HSE06": ["Our DFT code then relaxed the perfect cell and two of the defect's structures in HSE06, on the same lattice. The perfect cell's atoms hardly moved. The valence-band top is the perfect cell's highest level, moved by HSE06's step from its k-point to the true top, and the gap of 2.2 eV is HSE06's by our DFT code.", "At each structure's end our DFT code searched for a lower electronic state, with the net spin free. The atoms were held in that search, so it can miss a state that is lower only once they have moved. For the states that count it found none more than 0.03 eV lower.", "With r²SCAN, VASP also relaxed the states that are stable or nearly so in a larger supercell, of 144 atoms whose images lie 12.7 Å apart, and corrected them likewise. That changed their energies by −0.02 eV at −1. HSE06 wasn't run in that cell, and its energies at those charges are given the same changes. Any other charge takes the change of the nearest one that was repeated.", "As the Fermi level rises through the gap, the defect's charge goes from 0 to −1. (0/−1) is shallow: no deeper state of its hole was found, and a hydrogen-like model with a calculated band mass of 1.3 free-electron masses binds it by roughly 0.18 eV. No positive state was found to be stable in the gap.", "Counting from the valence-band top, the study from r²SCAN's energies, in the same gap, has (0/−1) shallow, about 0.18 eV from the valence-band top by a hydrogen-like model.", "In HSE06 some of the charge is in a band at a charge of 0, so that state is left out.", "The defect's own relaxation in HSE06 gained 0.00 eV at −1.", "These further numbers aren't settled. A state at a charge of 0 isn't counted, since some of the charge is in a band. If it is counted, then by HSE06's own states, at 0 and −1, (0/−1) lies 0.36 eV above the valence-band top. The energy of so spread a hole depends on the cell. At its one k-point, the perfect crystal's highest filled level lies 0.11 eV below the valence-band top, and the hole gains up to 0.18 eV by exchange with itself.", "A shallow level's depth isn't the hybrid's own, since the model takes the mass and permittivity that the study in r²SCAN used."], "on DD-RSH-CAM": ["Our DFT code then relaxed the perfect cell and two of the defect's structures in DD-RSH-CAM, on the same lattice. The perfect cell's atoms hardly moved. The valence-band top is the perfect cell's highest level, moved by DD-RSH-CAM's step from its k-point to the true top, and the gap of 2.4 eV is DD-RSH-CAM's by our DFT code. DD-RSH-CAM's share of exact exchange falls from 100% at short range to 15% at long range, which is the inverse of the crystal's electronic permittivity, and is half way between at 0.3 Å.", "At each structure's end our DFT code searched for a lower electronic state, with the net spin free. The atoms were held in that search, so it can miss a state that is lower only once they have moved. For the states that count it found none more than 0.03 eV lower.", "With r²SCAN, VASP also relaxed the states that are stable or nearly so in a larger supercell, of 144 atoms whose images lie 12.7 Å apart, and corrected them likewise. That changed their energies by −0.02 eV at −1. DD-RSH-CAM wasn't run in that cell, and its energies at those charges are given the same changes. Any other charge takes the change of the nearest one that was repeated.", "As the Fermi level rises through the gap, the defect's charge goes from 0 to −1. (0/−1) is shallow: no deeper state of its hole was found, and a hydrogen-like model with a calculated band mass of 1.3 free-electron masses binds it by roughly 0.18 eV. No positive state was found to be stable in the gap.", "Counting from the valence-band top, the study from r²SCAN's energies, in HSE06's gap of 2.2 eV, has (0/−1) shallow, about 0.18 eV from the valence-band top by a hydrogen-like model.", "In DD-RSH-CAM some of the charge is in a band at a charge of 0, so that state is left out.", "The defect's own relaxation in DD-RSH-CAM gained 0.00 eV at −1.", "These further numbers aren't settled. A state at a charge of 0 isn't counted, since some of the charge is in a band. If it is counted, then by DD-RSH-CAM's own states, at 0 and −1, (0/−1) lies 0.52 eV above the valence-band top. The energy of so spread a hole depends on the cell. At its one k-point, the perfect crystal's highest filled level lies 0.12 eV below the valence-band top, and the hole gains up to 0.31 eV by exchange with itself.", "A shallow level's depth isn't the hybrid's own, since the model takes the mass and permittivity that the study in r²SCAN used."]}, "run_times": ["HSE06 single point, with a search for lower states, in our DFT code (72 atoms): 85 s on 8 vCPUs (AMD EPYC).", "HSE06 relaxation, with a search for lower states, in our DFT code (72 atoms): 34 s on 8 vCPUs (AMD EPYC).", "HSE06 band edges of the host in our DFT code (2 atoms): 5 s on 16 vCPUs (AMD EPYC).", "HSE06 relaxation, with a search for lower states, in our DFT code (72 atoms): 13 s on one H100.", "HSE06 relaxation, with a search for lower states, in our DFT code (72 atoms): 22 s on one H200.", "DD-RSH-CAM single point, with a search for lower states, in our DFT code (72 atoms): 107 s on 8 vCPUs (AMD EPYC).", "DD-RSH-CAM relaxation, with a search for lower states, in our DFT code (72 atoms): 48 s on 8 vCPUs (AMD EPYC).", "DD-RSH-CAM band edges of the host in our DFT code (2 atoms): 7 s on 16 vCPUs (AMD EPYC).", "DD-RSH-CAM relaxation, with a search for lower states, in our DFT code, 2 runs (72 atoms): 19 to 27 s each on one H200.", "HSE06 single point of a reference in our DFT code, 2 runs (1 to 2 atoms): 7 s each on 8 vCPUs (AMD EPYC).", "r²SCAN single point, with a search for lower states, in our DFT code, 2 runs (72 atoms): 36 to 41 s each on 8 vCPUs (AMD EPYC).", "r²SCAN single point of a reference in our DFT code, 2 runs (1 to 2 atoms): 2 s each on 8 vCPUs (AMD EPYC)."]}